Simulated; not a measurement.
{"subject": "Diffusion of one In adatom on Pt(100)", "series": ["Adatoms on Pt(100), in which the adatom changes", "In adatoms on metals' fcc (100) faces, in which the substrate's metal changes"], "substrate": "The cell has Pt₈₀ and one adatom, in 11.10 × 11.10 Å at 90°, and is 23.4 Å high. It was cut from the fcc crystal (a = 3.926 Å in r²SCAN+rVV10), with close-packed rows along x, and its lowest 32 atoms are held. The clean slab was relaxed in each semilocal method, also from one random shake, which found nothing lower by over 0.02 eV. No other reconstruction was tried, whatever the real face does.", "method": {"r²SCAN+rVV10": "Plane-wave PAW in the DFT code, with a cutoff of 570 eV (the middle of a smooth one), 3 × 3 k-points centred on Γ, Gaussian smearing of 0.15 eV extrapolated to zero, and a dipole correction. Sites and saddles were run without spin, unless a test of each found a lower magnetic state. Each site and saddle is converged to 0.03 eV/Å on DFT's own forces, and each saddle's DFT curvature along its path is negative or nearly zero, unless a doubt says otherwise. Forces had an SCF tolerance of 1e-6 eV an atom, which is looser than the default. Each energy had the default, and the program's search for lower electronic states.", "PBEsol": "Converged in the same way at its own lattice constant (-0.2%), with a cutoff of 420 eV. Its points began at r²SCAN+rVV10's, and it had no search of its own for other sites or paths.", "RPBE": "Converged in the same way at its own lattice constant (+1.7%), with a cutoff of 420 eV. Its points began at r²SCAN+rVV10's, and it had no search of its own for other sites or paths.", "search": "The learned potential PET-MAD-S v1.6.0, corrected to this case's 16 r²SCAN+rVV10 points, proposed the structures. From 5 unlike places it found 1 site and traced 1 path between sites, and 2 exchanges with one surface atom, of which DFT followed the lowest if it came within about 0.6 eV of the hops. Every energy here is DFT's, but which sites a saddle joins, and the stability of each point in other directions, rest on that corrected potential.", "left_out": "The energies have no zero-point or thermal part, and no spin–orbit coupling. The cell is neutral, and the surface has no defects but those named."}, "known_errors": ["Against 87 measured barriers on flat faces, mostly of metals, r²SCAN+rVV10's median error is 26% (0.08 eV), more often too high than too low, which misses our mark of 20%. Between cases that share an adatom or a substrate and differ by over 0.1 eV, it has the right order in 169 of 186 pairs, with a mean error of 47% of the mean difference. The measurements have errors too, and those of different laboratories sometimes differ severalfold. On the 67 that all three have, the median errors are 25% in r²SCAN+rVV10, 26% in PBEsol and 19% in RPBE.", "Against 26 measured adsorption energies of metal atoms, nearly all on metals, r²SCAN+rVV10's median error is 26% (0.53 eV; always guessing the measured median gives 15%), and it binds too strongly in 21. That misses our mark of 10%.", "A harder search from other starts, begun on another potential, was made for 24 random cases of this sort. It changed none of 31 barriers by over 0.03 eV, and 2 more had a value in only one of the searches. Rearranged structures are only met by chance, and it met one over 0.1 eV below the usual search's lowest in 1 of those cases. In one its lowest site was 1.6 eV (20%) higher.", "In 15 random cases on flat metals, two more layers with a finer k-mesh and more vacuum changed barriers by a mean of 0.01 eV (2% of their mean size) and at most 0.03 eV, and adsorption energies by a mean of 0.04 eV (1% or less of their mean size) and at most 0.14 eV. In 1 case the larger cell gave no barrier. In one more the two cells' lowest sites were unlike structures, 2.8 eV apart.", "In 11 random cases on flat metals, a wider cell changed barriers by a mean of 0.01 eV (3% of their mean size) and at most 0.07 eV, and adsorption energies by a mean of 0.04 eV (1% of their mean size) and at most 0.11 eV. In one more the two cells' lowest sites were unlike structures, 1.1 eV apart."], "meanings": "An adsorption energy is from the clean slab and the free atom, and is negative where the atom binds. A barrier for hopping is the highest saddle on the lowest route that was found from the adatom's lowest site to a copy of it, less that site's energy. A structure counts as rearranged, and not as a site, if an atom of the slab has left its place, or if the adatom lies over 2 Å below where it would touch the slab from above (by covalent radii). In an exchange the adatom takes a surface atom's place, and that atom becomes the adatom. Its barrier also counts from the lowest site.", "energies_eV": {"barrier for hopping, in the easiest direction": {"r²SCAN+rVV10": 0.689, "PBEsol": 0.681, "RPBE": 0.484}, "barrier for exchange with a surface atom": {"r²SCAN+rVV10": 0.656, "PBEsol": 0.756, "RPBE": 0.553}, "adsorption energy": {"r²SCAN+rVV10": -4.857, "PBEsol": -4.73, "RPBE": -3.742}}, "agreement_between_methods": ["The barrier for hopping spans 0.205 eV among these 3 methods, or 33% of their mean size.", "The adsorption energy spans 1.115 eV among these 3 methods, or 25% of their mean size.", "Of the easiest hop and exchange, the easiest hop is lower in PBEsol and RPBE, while exchange is lower in r²SCAN+rVV10.", "They agree on the sign of each energy that more than one of them gives."], "rates_per_second": {"about": "At 25, 100, 250 and 400 °C, for crossing one copy of that saddle from the site that its barrier counts from, by transition-state theory with no tunnelling or recrossing. Every method takes r²SCAN+rVV10's prefactors, which treat the adatom alone, on a held slab, as a quantum harmonic oscillator. The prefactors haven't been checked against measurements, and an error of 0.1 eV in a barrier changes a rate 49-fold at 25 °C and 5.6-fold at 400 °C.", "hopping, in the easiest direction": {"prefactor": "4.5e12, 4.5e12, 4.4e12, 4.4e12 (from vibrations of 3.2, 3.2 and 4.0 THz at the site, and 2.4 and 3.9 THz across the saddle)", "r²SCAN+rVV10": "1.0e1, 2.2e3, 1.0e6, 3.1e7", "PBEsol": "1.4e1, 2.8e3, 1.2e6, 3.5e7", "RPBE": "3.0e4, 1.3e6, 9.6e7, 1.1e9", "fastest_over_slowest": "2.9e3, 5.9e2, 94, 34"}, "exchange with a surface atom": {"prefactor": "4.5e12, 4.5e12, 4.4e12, 4.4e12 (assumed to be that for hopping in the easiest direction, so these rates may be tenfold off or more)", "r²SCAN+rVV10": "3.7e1, 6.1e3, 2.1e6, 5.4e7", "PBEsol": "7.5e-1, 2.7e2, 2.3e5, 9.7e6", "RPBE": "2.0e3, 1.5e5, 2.1e7, 3.2e8", "fastest_over_slowest": "2.7e3, 5.5e2, 90, 33"}}, "routes_in_r²SCAN+rVV10": {"barrier for hopping, in the easiest direction": "Routes of this height span the whole plane. On the corrected potential one of them has 1 move, of 2.8 Å, and advances by (0.0, 2.8) Å.", "barrier for exchange with a surface atom": "On the corrected potential the Pt atom that is pushed out ends 3.9 Å from where the adatom was."}, "sites_and_saddles_in_r²SCAN+rVV10": {"lowest site": {"place": "a fourfold hollow", "nearest_neighbours_A": "4 Pt at 2.68", "height_over_the_clean_slab's_outermost_atom_A": 1.81, "most_displaced_atom_of_the_slab": "Pt, by 0.12 Å", "adatom's_Bader_charge_e": 0.74, "adatom's_Hirshfeld_moment_muB": 0.0, "change_in_the_work_function_eV": -0.46, "atoms_around_the_adatom_A": "In 0.00 0.00 0.00; Pt -1.45 1.45 -1.72; Pt -1.45 -1.45 -1.72; Pt 1.45 -1.45 -1.72; Pt 1.45 1.45 -1.72; Pt 0.00 0.00 -3.65"}, "saddle of the hop": {"energy_over_the_lowest_site_eV": 0.689, "place": "a bridge", "nearest_neighbours_A": "2 Pt at 2.64", "height_over_the_clean_slab's_outermost_atom_A": 2.26, "most_displaced_atom_of_the_slab": "Pt, by 0.07 Å", "adatom's_Bader_charge_e": 0.65, "adatom's_Hirshfeld_moment_muB": 0.0, "change_in_the_work_function_eV": -0.52, "adatom's_rough_share_of_the_motion_along_the_path": 0.97, "atoms_around_the_adatom_A": "In 0.00 0.00 0.00; Pt 0.00 -1.44 -2.21; Pt 0.00 1.44 -2.21; Pt -2.78 -1.39 -2.25; Pt -2.78 1.39 -2.25; Pt 2.78 -1.39 -2.25; Pt 2.78 1.39 -2.25"}, "saddle of the exchange": {"energy_over_the_lowest_site_eV": 0.656, "nearest_neighbours_A": "3 Pt at 2.61, 1 Pt at 2.77", "height_over_the_clean_slab's_outermost_atom_A": 1.47, "most_displaced_atom_of_the_slab": "Pt, by 1.37 Å, with its neighbours 2 Pt at 2.52, 1 In at 2.61, 1 Pt at 2.83, 1 Pt at 2.97 Å", "adatom's_Bader_charge_e": 0.78, "adatom's_Hirshfeld_moment_muB": 0.0, "change_in_the_work_function_eV": -0.33, "adatom's_rough_share_of_the_motion_along_the_path": 0.2, "atoms_around_the_adatom_A": "In 0.00 0.00 0.00; Pt -1.80 -1.80 -0.58; Pt 1.85 -1.19 -1.41; Pt -1.19 1.85 -1.41; Pt 1.70 1.70 -1.39; Pt 0.26 0.26 -3.24; Pt 0.30 -2.43 -3.28; Pt -2.43 0.30 -3.28"}, "end of the exchange": {"nearest_neighbours_A": "1 Pt at 2.60, 1 Pt at 2.70, 1 Pt at 2.71, 1 Pt at 2.89, 2 Pt at 3.07", "height_over_the_clean_slab's_outermost_atom_A": 0.58, "most_displaced_atom_of_the_slab": "Pt, by 2.58 Å, with its neighbours 2 Pt at 2.59, 1 In at 2.60, 1 Pt at 2.63 Å", "place": "in the place of the atom that it pushed out", "adatom's_Bader_charge_e": 0.96, "adatom's_Hirshfeld_moment_muB": 0.0, "change_in_the_work_function_eV": -0.31, "atoms_around_the_adatom_A": "In 0.00 0.00 0.00; Pt -1.67 -1.68 1.06; Pt -0.26 2.63 -0.56; Pt 2.63 -0.27 -0.56; Pt 1.11 1.11 -2.43; Pt -1.61 1.07 -2.38; Pt 1.07 -1.61 -2.38; Pt -3.14 -0.25 -0.52; Pt -0.25 -3.14 -0.52; Pt -1.64 -1.64 -2.42; Pt 2.53 2.53 -0.58; Pt -3.04 2.52 -0.56; Pt 2.53 -3.05 -0.56"}}, "clean_surface": {"work_function_eV": {"r²SCAN+rVV10": 5.83, "PBEsol": 5.8, "RPBE": 5.51}, "top_layer's_d_band_centre_from_the_Fermi_level_eV": {"r²SCAN+rVV10": {"Pt": -2.22}}}, "free_atom": {"moment_muB": {"r²SCAN+rVV10": 1.0, "PBEsol": 1.0, "RPBE": 1.0}}, "run_times": ["r²SCAN+rVV10 relaxation of a bulk metal in the DFT code (1 atoms): 10 s on 8 vCPUs (AMD EPYC).", "r²SCAN+rVV10 relaxation of a clean slab (80 atoms): 942 s on 16 vCPUs (AMD EPYC).", "search for sites and paths on the learned potential PET-MAD-S v1.6.0 (81 atoms): 143 s on 8 vCPUs (AMD EPYC).", "r²SCAN+rVV10 single points that steer the search in the DFT code, 3 runs (81 atoms): 12 to 28 s each on one H100.", "search for sites and paths on the learned potential PET-MAD-S v1.6.0, corrected to the DFT points so far, 2 runs (81 atoms): 294 to 302 s each on 8 vCPUs (AMD EPYC).", "r²SCAN+rVV10 points that settle a minimum, and its search for lower states, in the DFT code, 2 runs (81 atoms): 65 to 70 s each on one H100.", "r²SCAN+rVV10 points that settle a saddle, and its search for lower states, in the DFT code, 2 runs (81 atoms): 67 to 68 s each on one H100.", "r²SCAN+rVV10 single point of a clean slab, with the search for lower states, in the DFT code (80 atoms): 872 s on 16 vCPUs (AMD EPYC).", "r²SCAN+rVV10 states of a free atom in the DFT code (1 atoms): 224 s on 8 vCPUs (AMD EPYC).", "r²SCAN+rVV10 single points for the adatom's vibrations in the DFT code, 2 runs (81 atoms): 26 to 27 s each on one H100.", "PBEsol relaxation of a bulk metal in the DFT code (1 atoms): 7 s on 8 vCPUs (AMD EPYC).", "PBEsol relaxation of a clean slab, 2 runs (80 atoms): 21 to 359 s each on 16 vCPUs (AMD EPYC).", "PBEsol single point of a clean slab, with the search for lower states, in the DFT code (80 atoms): 288 s on 16 vCPUs (AMD EPYC).", "PBEsol states of a free atom in the DFT code (1 atoms): 49 s on 8 vCPUs (AMD EPYC).", "PBEsol points that settle a minimum, and its search for lower states, in the DFT code (81 atoms): 35 s on one H100.", "PBEsol points that settle a saddle, and its search for lower states, in the DFT code, 2 runs (81 atoms): 35 to 44 s each on one H100.", "RPBE relaxation of a bulk metal in the DFT code (1 atoms): 8 s on 8 vCPUs (AMD EPYC).", "RPBE relaxation of a clean slab, 2 runs (80 atoms): 20 to 306 s each on 16 vCPUs (AMD EPYC).", "RPBE single point of a clean slab, with the search for lower states, in the DFT code (80 atoms): 298 s on 16 vCPUs (AMD EPYC).", "RPBE states of a free atom in the DFT code (1 atoms): 86 s on 8 vCPUs (AMD EPYC).", "RPBE points that settle a minimum, and its search for lower states, in the DFT code (81 atoms): 33 s on one H100.", "RPBE points that settle a saddle, and its search for lower states, in the DFT code, 2 runs (81 atoms): 35 to 45 s each on one H100."]}